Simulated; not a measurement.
{"formula": "Ni3VTe2Se2", "space_group": "Cmm2", "property": "magnetocrystalline anisotropy and orbital moments", "method": {"name": "r²SCAN with spin–orbit coupling, in the projected form, by second variation, summed by tetrahedra, without the spins' canting", "program": "dft", "known_error": "On 20 ferromagnetic metals in our tests, given their measured structures and orders, it had the measured easy direction for 16 and the anisotropy constant within a factor of two for 10, but another order can reverse its sign. r²SCAN has no unique form for spins that can tilt. On 60 random magnets with small cells, in the DFT code but with smearing, older PAW data and coarser k-meshes, the spin–orbit part in its multicollinear form, which we trust less, differed from the projected form's by a median of 21%, and had the other sign for 6."}, "notes": ["The anisotropy is for 0 K, and includes the dipolar energy. We haven't tested the orbital moments against measurements.", "An element's sites are numbered as they come in the structure.", "The remaining notes are on the crystal's structure and ground state.", "Without a U, r²SCAN can turn an insulating sulfide or selenide with moments into a metal, as r²SCAN did GaV₄S₈ in our tests, though most such metals had no gap in HSE06 either.", "r²SCAN can give a metal moments that are too large, or that the real one lacks, and can choose the wrong order."], "values": {"anisotropy_constant_MJ_per_m3": 0.16, "anisotropy_energy_meV_per_magnetic_atom": 0.042, "easy_axis": "c", "hard_axis": "b", "direction_is_clear_of_the_k_point_error": true, "spin_magnetisation_T": 0.18, "orbital_moments_μB": {"spins along c": {"Ni1": 0.047, "Ni2": 0.047, "V": -0.024, "Te": 0.003}, "spins along a": {"Ni1": 0.043, "Ni2": 0.044, "V": -0.029, "Te": 0.003}}}, "structure": {"cell": {"a": 7.87, "b": 7.894, "c": 5.569}, "sites": [["Ni", "2a", 0, 0, 0], ["Ni", "4c", 0.25, 0.25, 0.4735], ["V", "2a", 0, 0, 0.4885], ["Te", "4e", 0, 0.2641, 0.7519], ["Se", "4d", 0.2425, 0, 0.2449]], "relaxed_in": "r²SCAN", "starting_structure": "a calculated one from the Open Quantum Materials Database"}, "ground_state": {"method": "r²SCAN", "program": "dft", "energy_above_hull_meV_per_atom": 74, "magnetic_order": "ferromagnetic"}, "notes_on_the_results": {"notes": ["Spin–orbit coupling is added to the collinear state by second variation. In r²SCAN the spin moments within atomic spheres are Ni1 0.55, Ni2 0.55, V 0.48, Te 0.04, Se 0.04 μB. The magnetic atoms are taken to be those of Ni1, Ni2 and V.", "The easiest direction is c. Spins along a cost 0.042 meV per magnetic atom more, and along b, the hardest, 0.155. The barrier between the first two is K = 0.156 MJ/m³, to within about 0.047 from the k-points and how they are summed.", "In meV per magnetic atom, the energy along a less that along c is made of +0.0386 from spin–orbit coupling in second variation with smearing, +0.0036 from removing the smearing and +0.0000 from the dipolar fields between the atoms (without a sample's shape). Half the change in each element's spin–orbit energy is Ni +0.0843, V +0.0093, Te −0.0060, Se −0.0506. That splits what two elements cause together equally between them, and would add up to the first part if second order were exact.", "Orbital moments are means over a site's atoms, projected on orthogonalised (Löwdin) atomic orbitals, in second variation, and positive where parallel to the atom's spin.", "The anisotropy field 2|K|/M would be 2.23 T and the hardness 2.52, but no field, magnetic hardness or energy product is given as a value where μ₀M is under 0.2 T.", "The dipolar part is summed over the spin density of the run without spin–orbit coupling. It leaves out each atom's field on itself, taking an atom to be all the points that lie nearest to it.", "In its projected form, r²SCAN sees the spin density only along the direction that is being tested, so a tilt of the spins away from that direction has no exchange field. Symmetry lets the spins cant when they lie along some of these directions. The projected form leaves out the energy of that canting, which can exceed the whole anisotropy, and reverse its sign.", "The finest k-mesh has 6,750 points. The directions' energies are summed on it by tetrahedra, which have no smearing but converge more slowly with the k-mesh. The density, the spin and orbital moments and the elements' shares have a Gaussian smearing of 0.1 eV. The PAW data and the cutoff, of 528 eV, are the defaults of the DFT code."]}, "run_times": {"this_property": ["r²SCAN single point (8 atoms, 250 k-points, spin-polarised): 2.0 min on 4 vCPUs (Intel Xeon).", "NumPy and SciPy, dipolar sum over the spin density: 9 s on 4 vCPUs (Intel Xeon).", "r²SCAN single point with force-theorem magnetic anisotropy, continued from the converged state, 2 runs (8 atoms, 250 k-points, spin-polarised): 13 min (2,000-point k-mesh for the non-self-consistent bands) and 28 min (6,750-point k-mesh for the non-self-consistent bands) on 4 vCPUs (Intel Xeon).", "Together these used 2.9 vCPU-hours."]}}